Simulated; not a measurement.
{"formula": "RbGa(HPO3)2", "space_group": "P6_3mc", "property": "orbital make-up of the electronic states", "method": {"name": "r²SCAN, with Löwdin's projections of the states", "program": "our DFT code", "known_error": "In our tests on 61 crystals, our DFT code and VASP agreed within 0.05 eV on a centre and 1 point on a share nine times in ten, but another choice of orbitals often changes a share by 10 to 60% of itself, and typically moves a centre by 0.1 eV, or by 0.3 for an early metal's d and 0.7 for a metal's p."}, "notes": ["Our DFT code projects the states on free atoms' orbitals, made orthogonal by Löwdin's method, and our own script averages over energy, so counts and shares are approximate.", "A shell's centre is the mean energy of the middle 80% of its filled states, over all its element's atoms, and its marks are the means around their 10% and 90% points. Its count includes its share of the bonds, so a formally empty shell has one too.", "What a shell has below the lowest energy that is counted, as in the 2s bands of N, O and F, is left out, so its count can be short.", "Energies are from the valence-band top, and states are counted down to −12 eV, or −17 for Rb 4p and Ga 4s. A shell may have gaps between its marks, so its centre is a mean and needn't be a level. Weight in a distant band can pull a mark far out, and the centre too.", "The shares of the highest filled and the lowest empty state are means over any states that are degenerate with them. Those within 0.3 eV can differ, since a flatter band nearby can outweigh that state.", "These states are calculated without spin–orbit coupling, which would split Rb 4p.", "The remaining notes are on the crystal's structure and ground state.", "The gap in r²SCAN is typically 20 to 30% too narrow, by our tests."], "caution": "Some of these results are doubtful; see the notes after them.", "structure": {"cell": {"a": 5.278, "c": 12.788}, "sites": [["Rb", "2b", "1/3", "2/3", 0], ["Ga", "2b", "1/3", "2/3", 0.2938], ["H", "2a", 0, 0, 0.2365], ["H", "2b", "1/3", "2/3", 0.5616], ["P", "2a", 0, 0, 0.3451], ["P", "2b", "1/3", "2/3", 0.6713], ["O", "6c", 0.159, 0.841, 0.3838], ["O", "6c", 0.4942, 0.5058, 0.7013]], "relaxed_in": "r²SCAN", "starting_structure": "a calculated one from the Open Quantum Materials Database"}, "values": {"filled_shells": {"Rb 4p": {"electrons_per_atom": 6.0, "centre_eV": -8.55, "lower_mark_eV": -8.7, "upper_mark_eV": -8.1}, "Ga 4s": {"electrons_per_atom": 0.5, "centre_eV": -7.74, "lower_mark_eV": -9.7, "upper_mark_eV": -4.0}, "Ga 4p": {"electrons_per_atom": 0.8, "centre_eV": -5.48, "lower_mark_eV": -8.5, "upper_mark_eV": -2.5}, "H 1s": {"electrons_per_atom": 1.1, "centre_eV": -4.03, "lower_mark_eV": -8.5, "upper_mark_eV": -1.0}, "P 3p": {"electrons_per_atom": 1.5, "centre_eV": -5.43, "lower_mark_eV": -7.6, "upper_mark_eV": -2.9}, "O 2p": {"electrons_per_atom": 5.0, "centre_eV": -2.8, "lower_mark_eV": -6.7, "upper_mark_eV": -0.7}}, "shares_within_0.3_eV_of_the_valence_band_top_percent": {"O 2p": 99, "the rest": 1}, "shares_within_0.3_eV_of_the_conduction_band_bottom_percent": {"Ga 4s": 35, "P 3p": 7, "H 1s": 5, "O 2p": 5, "Ga 4p": 1, "the rest": 48}, "shares_of_the_highest_filled_state_percent": {"O 2p": 100}, "shares_of_the_lowest_empty_state_percent": {"Ga 4s": 33, "P 3p": 6, "H 1s": 5, "O 2p": 3, "Ga 4p": 1, "the rest": 51}}, "ground_state": {"method": "r²SCAN", "program": "our DFT code", "energy_above_hull_meV_per_atom": 2, "magnetic_order": "none"}, "notes_on_the_results": {"notes": ["The highest energy at which Rb 4p holds most of the states is −8.32 eV, with no empty range between that and the next filled states.", "The rest of the states lies in shells that aren't named, such as most elements' outer s, or in no orbital, as between the atoms. At the conduction-band bottom it is so large that the named shells are a poor description. Most metals' empty p shells aren't projected on, so their neighbours' counts and shares take in part of that weight."]}, "run_times": {"this_property": ["Our DFT code, r²SCAN single point with density of states (24 atoms, 108 k-points, 720-point k-mesh for the density of states): 40 s on 16 vCPUs (Intel Xeon)."]}}